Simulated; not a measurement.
{"film": "amorphous Ga–Zn oxide (Ga:Zn = 5:1)", "defect": "an oxygen vacancy", "series": "Oxygen vacancies in amorphous Ga–Zn oxide (Ga:Zn = 5:1), from site to site", "method": "Plane-wave PAW DFT in our DFT code, at the one k-point (¼, ¼, ¼) and at the film's own fixed lattice. r²SCAN found the structures, with the middle of a smooth cutoff at 330 eV in the searches and then at 540 eV. HSE06, DD-PBE0 and HISS are single points at those structures, at 510 eV. DD-PBE0 has 1/ε∞ = 0.309 of exact exchange, by the film's calculated ε∞, and HISS is a double range-separated hybrid. An even number of electrons was relaxed without spin, and then tested for a lower magnetic state in r²SCAN, but in the hybrids only at saddles with a narrow gap. \"HSE06, relaxed\" is no single point, but has each structure converged again in HSE06. At each charge DFT relaxed starting structures about the site, and for a full shell that stayed there a learned potential proposed more. The lowest form at the site was taken, which needn't be the lowest in the cell. Where hops were searched, it then settled, step by step, into any lower minimum that it reaches with its electrons kept, either over less than 0.2 eV or, if that minimum is no hop away, by a way no higher than its lowest hop. Values are for the settled form unless they say otherwise. A vacancy lies at that O site of the perfect film which is left over when all O are matched to those by the least movement, so it can move while trapped electrons stay on some of the same metals. An ionised one often settles at another site, and its main level then includes that move. Annealing, which wasn't done, would let an ionised one find lower sites and the glass close up further about it, and so raise its levels. A formation energy has the Fermi level at the conduction edge, counts O from ½O₂ and H from ½H₂ at rest, and has Kumagai and Oba's correction for a charge's images. A level (q/q′) is the Fermi level at which those charges tie. Levels are counted from the same method's conduction edge in the perfect cell, with its atoms at rest, so a negative one is in the gap and a positive one in the band. That edge is at Γ, from a 2×2×2 mesh. Electrons that spread over more than a quarter of the atoms are the band's, and give no value. Atoms' shares and charges, lengths and harmonic wavenumbers are r²SCAN's. A free energy adds the ideal gas and three modes for each atom that comes or goes, and no other change in the film's vibrations or edges. To see whether the glass itself had relaxed, each full shell's form was undone, with any missing O put back in the best of up to 25 holes. A form one hop away wasn't, and may include such a gain. It's the end of one of the lowest few hops, and others may end lower. In, Ga and Zn count as bonded to O within 2.65, 2.35 and 2.5 Å, and to H within 2.45, 2.2 and 2.25. A bond to O is broken or made if it passes that by 0.15 Å on both sides. Coordinates are in Å from the O, the vacant site, the H or the middle of two H.", "film's_making": "The film is modelled by 8 cubic, periodic and stoichiometric cells of 174 atoms, with no surface and no hydrogen of their own. A learned potential cooled each from a melt, at 10 K/ps from 1,900 to 700 K, at no pressure. r²SCAN relaxed the cells to zero pressure, though a cube keeps a shear stress of about 1 GPa, and aged them: it put a vacancy (neutral, and +2) or a proton at each O, or a hydride beside each metal atom, relaxed, undid that and relaxed again, and kept any form that was over 0.04 eV lower with no O–O or metal–metal bond. A wider search can still find lower ones. A sputtered or ALD film isn't made so, and its structure may differ.", "known_errors": "At 34 sites r²SCAN's search was repeated with twice the effort and another seed. Of their 60 forms, 49 kept their energy within 0.05 eV. Seven came out lower, by up to 0.4 eV (about 30% of r²SCAN's gap), and four higher, by up to 0.75. Forms in five compositions were relaxed again in cells eight times as large, in r²SCAN at the lower cutoff and with no new search. Some bare vacancies then gave their electrons to the band, and fell by 0.4 to 1.5 eV (30% of r²SCAN's gap or more), so the small cell can hold forms that a film wouldn't. They were all three neutral ones whose filled level lay within 0.3 eV of the conduction edge, three of 13 from there to 0.7, and seven of nine at +1 within 0.6, but none of 13 deeper forms. With electrons kept at the defect, 39 levels moved by 0.05 eV (root mean square; 4% of that gap), and 81 formation energies by 0.06, but 20 others, in which more than five atoms move over 0.5 Å, by 0.18 (15%). At the same structures, 16 r²SCAN levels differed in VASP by 0.04 eV, and 40 formation energies by 0.07 (root mean squares; 3 and 5% of the gap). From each method's conduction edge, 29 levels lay on average 0.57 eV higher in r²SCAN than in the RPA with G₀W₀'s edge, and 0.40 higher in HSE06 (19 and 14% of G₀W₀'s gap). DD-PBE0's and HISS's differed from the RPA's by 2 and 5% of it (root mean squares), though their gaps are 17% wider. Where the ionised vacancy barely stays at its site, how far it settles depends on the search. ", "lab_check": "We found no measured thermodynamic level or formation energy of this defect in an amorphous film, so those and their trends with composition are unchecked. In crystalline ZnO, each method makes the vacancy deep, with no stable +1 charge, as is observed. Its filled level's depth there was 32% (1.0 eV) less than its absorption peak's energy in HSE06, which misses our bar of 0.8 eV, and 9 to 11% less in DD-PBE0 and HISS. With no bar set, 53 neutral vacancies' filled levels in amorphous InGaZnO₄ were compared with the mean optical depths of states in two sorts of transistor, which were put down to vacancies only by comparison with DFT. On average HSE06's were 17 and 31% too shallow, DD-PBE0's 36 and 13% too deep, and HISS's within 15%. HSE06's gap of amorphous InGaZnO₄ is 21% under measured ones, and DD-PBE0's and HISS's are 8 to 9% over.", "cell": {"atoms": "Ga60 Zn12 O102", "side_Å": 12.89, "film's_density_g/cm³": 5.2}, "site": "cell 2, site 161 (Ga3), an O that was chosen at random, apart from its cell's others, but its defect then led to a lower form of the cell, in which it needn't be a typical one", "that_O_in_the_perfect_film": {"its_metals_(and_how_many_O_each_has)": "Ga at 1.84 Å (4 O), Ga at 1.87 Å (5 O), Ga at 2.00 Å (5 O)", "Bader_charge_e": -1.31, "electron's_potential_energy_over_the_mean_at_O_eV": 0.21, "atoms_within_3.5_Å_xyz": "O 0.00 0.00 0.00; Ga -0.13 -0.33 1.80; Ga 1.42 -0.68 -1.02; Ga -1.48 -0.65 -1.19; O -0.08 -1.39 -2.17; O 2.63 0.50 -0.04; O -2.33 -1.35 0.33; O 0.04 -2.18 1.86; O 1.08 2.38 -1.38; O -2.06 1.02 -1.95; O -1.52 0.50 2.60; O 1.95 -2.48 -0.54; Ga 2.25 2.31 0.15; O 1.25 0.26 2.99; O 2.20 -0.08 -2.64"}, "cell's_gap_eV": {"r²SCAN": 2.4, "HSE06": 3.59, "DD-PBE0": 4.9, "HISS": 4.57, "HSE06, relaxed": 3.62}, "calculated_static_permittivity_in_the_correction": 11.0, "charges": [{"charge": "+2", "starting_structures": "28, of which 2 went to another place or bonding", "has_settled_at_another_O_site": {"its_metals_(and_how_many_O_each_has)": "Ga at 1.86 Å (4 O), Ga at 1.96 Å (6 O), Zn at 2.03 Å (4 O), Ga at 2.13 Å (5 O)", "Bader_charge_e": -1.33, "electron's_potential_energy_over_the_mean_at_O_eV": 0.27}, "from_the_chosen_site_Å": 4.53, "film's_change": {"furthest_move": "O by 2.85 Å", "move_over_0.5_Å": "2 O, 1 Ga and 2 Zn", "bonds_broken": "5 Ga–O and 2 Zn–O", "bonds_made": "5 Ga–O and 2 Zn–O"}, "atoms_within_3.5_Å_xyz": "Ga 0.74 -0.92 -1.76; O 1.17 -1.82 -0.14; O -1.63 1.27 -0.69; Ga -0.55 2.15 0.48; O -0.36 1.12 2.02; O -1.01 -1.50 -1.99; O 2.44 -0.01 -1.23; Ga 0.62 -0.34 2.68; O 0.97 2.56 -0.56; Zn -2.51 -0.39 -1.30; O 0.18 0.70 -3.00; O -0.13 -2.00 2.38; Ga 2.91 -1.10 0.29; O 2.32 -0.60 2.06; Ga 0.27 -3.08 0.84; Ga -1.20 1.85 -2.39; Ga 2.45 1.83 -1.32", "formation_energy_eV": {"r²SCAN": 4.18, "HSE06": 4.55, "DD-PBE0": 5.72, "HISS": 5.65, "HSE06, relaxed": 4.59}, "of_which_the_images'_correction_in_r²SCAN_eV": 0.56, "formation_energy_at_the_chosen_site,_before_it_settles_eV": {"r²SCAN": 4.78, "HSE06": 5.13, "DD-PBE0": 6.29, "HISS": 6.23, "HSE06, relaxed": 5.18}}, {"charge": "+1", "starting_structures": "6, of which 1 gave electrons to the conduction band", "trapped_electrons": {"of_the_highest_filled_level": "Ga with 3 O has 35% (and gains 0.53 e), Ga with 4 O has 8% (and gains 0.13 e)", "closest_of_those_metals": "Ga–Ga at 3.27 Å, against 3.23 in the perfect film"}, "film's_change": {"furthest_move": "Ga by 0.27 Å"}, "trapped_electrons'_Kohn–Sham_level_eV": {"r²SCAN": -1.23, "HSE06": -1.86, "DD-PBE0": -3.0, "HISS": -2.47, "HSE06, relaxed": -1.87}, "formation_energy_eV": {"r²SCAN": 5.1, "HSE06": 5.28, "DD-PBE0": 5.93, "HISS": 6.05, "HSE06, relaxed": 5.3}, "of_which_the_images'_correction_in_r²SCAN_eV": 0.13}, {"charge": "0", "starting_structures": "31", "trapped_electrons": {"of_the_highest_filled_level": "Ga with 3 O has 25% (and gains 0.71 e), Ga with 4 O has 18% (and gains 0.50 e)", "closest_of_those_metals": "Ga–Ga at 2.64 Å, against 3.23 in the perfect film"}, "film's_change": {"furthest_move": "Zn by 1.73 Å", "move_over_0.5_Å": "1 Zn, 1 Ga and 1 O", "bonds_broken": "2 Zn–O", "bonds_made": "2 Ga–O and 2 Zn–O"}, "atoms_within_3.5_Å_xyz": "Ga 0.05 -0.34 1.54; Ga 1.29 -0.67 -0.77; Ga -1.69 -0.93 -1.23; O -0.14 -1.40 -2.05; O -2.27 -1.34 0.44; O 2.68 0.52 0.00; O 1.05 2.30 -1.28; O -1.37 0.49 2.44; O 0.04 -2.22 1.88; O -2.41 0.66 -1.86; O 1.94 -2.51 -0.48; O 2.10 -0.16 -2.49; Ga 2.31 2.32 0.23; O 1.31 0.21 3.01", "trapped_electrons'_Kohn–Sham_level_eV": {"r²SCAN": -1.66, "HSE06": -2.4, "DD-PBE0": -3.55, "HISS": -3.04, "HSE06, relaxed": -2.43}, "formation_energy_eV": {"r²SCAN": 4.19, "HSE06": 4.0, "DD-PBE0": 4.11, "HISS": 4.43, "HSE06, relaxed": 4.0}}], "level_(+2/0)_from_the_conduction_edge_eV": {"r²SCAN": 0.01, "HSE06": -0.27, "DD-PBE0": -0.81, "HISS": -0.61, "HSE06, relaxed": -0.29}, "stable_charge_at_the_conduction_edge,_before_any_hop": {"r²SCAN": "+2", "HSE06": "0", "DD-PBE0": "0", "HISS": "0", "HSE06, relaxed": "0"}, "those_methods_agree_on_it": false, "levels_with_every_charge_at_the_chosen_site_eV": {"(+2/0)": {"r²SCAN": -0.29, "HSE06": -0.56, "DD-PBE0": -1.09, "HISS": -0.9, "HSE06, relaxed": -0.59}, "(+2/+1)": {"r²SCAN": 0.33, "HSE06": 0.15, "DD-PBE0": -0.36, "HISS": -0.17, "HSE06, relaxed": 0.11}, "(+1/0)": {"r²SCAN": -0.91, "HSE06": -1.27, "DD-PBE0": -1.83, "HISS": -1.62, "HSE06, relaxed": -1.3}}, "correlation_energy_U_there,_the_second_electron's_level_less_the_first's_eV": {"r²SCAN": -1.24, "HSE06": -1.42, "DD-PBE0": -1.47, "HISS": -1.45, "HSE06, relaxed": -1.41}, "notes": ["Adding this defect and undoing it lowered the cell by 0.49 eV in r²SCAN, so the search began again from the lower cell, in which the chosen O may have moved, and all values are counted from that.", "At charge +2, the film doesn't go back once the defect is undone, but in r²SCAN stays 0.07 eV over where it began."], "note_on_the_runs": "A run of rough relaxations has up to four, with the time of all and the steps of the longest.", "run_times": ["rough r²SCAN relaxations of a search, in our DFT code, 57 runs (173 to 174 atoms): 72 to 2,369 s each on 4 vCPUs (AMD EPYC, AMD EPYC 9755, Intel Xeon).", "relaxations with a learned potential, and not DFT, 4 runs (173 atoms): 5 to 8 s each on one shared H100.", "r²SCAN relaxation and single point, in our DFT code, 2 runs (174 atoms): 244 to 355 s each on 8 vCPUs (Intel Xeon).", "rough r²SCAN relaxations of a search, in our DFT code, 7 runs (174 atoms): 149 to 963 s each on 8 vCPUs (AMD EPYC, AMD EPYC 9755).", "rough r²SCAN relaxations of a search, in our DFT code, 12 runs (173 to 174 atoms): 11 to 47 s each on one H100.", "r²SCAN relaxation and single point, in our DFT code, 6 runs (173 to 174 atoms): 12 to 24 s each on one H100.", "single points in HSE06, DD-PBE0, HISS, with the search for lower states, in our DFT code, 5 runs (173 to 174 atoms): 40 to 135 s each on one H100.", "HSE06 relaxation and single point, in our DFT code, 5 runs (173 to 174 atoms): 20 to 56 s each on one H100.", "the molecule O₂ in each method, in our DFT code (2 atoms): 44 s on one H200.", "r²SCAN force constants by finite differences, in our DFT code (174 atoms): 431 s on 8 vCPUs (AMD EPYC 9755).", "single points in r²SCAN, HSE06, DD-PBE0, HISS, with the search for lower states, in our DFT code (174 atoms): 153 s on one H100.", "single points in HSE06, with the search for lower states, in our DFT code (174 atoms): 42 s on one H100."]}